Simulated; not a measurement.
{"formula": "Zn3Ga", "space_group": "P2_1/m", "property": "Bader charges", "method": {"name": "r²SCAN, with Bader's analysis of the density", "program": "our DFT code", "known_error": "In our tests on over 100 crystals, our DFT code's and VASP's mean charges of an element differed by 0.01 e in the median, and by about 0.3 e at most, in perchlorates, where our DFT code's match a calculation with all the electrons."}, "notes": ["Sites are numbered by element in the order of the structure's list, and are given only where an element's atoms differ by 0.05 e or more.", "A Bader charge is not an oxidation state: in a salt it's usually smaller, and in an alloy it also counts how the atoms share the space.", "Our own script averages the atoms' charges, and gives any maximum of the density on a bond between two like atoms of a non-metal or metalloid to those atoms.", "Electrons between the atoms, as in an electride, count as an atom's unless the density has a maximum there."], "structure": {"cell": {"a": 4.992, "b": 3.757, "c": 6.654, "beta": 90.07}, "sites": [["Zn", "2e", 0.1237, 0.25, 0.1412], ["Zn", "2e", 0.1247, 0.25, 0.6147], ["Zn", "2e", 0.6258, 0.25, 0.6168], ["Ga", "2e", 0.6252, 0.25, 0.1365]], "relaxed_in": "r²SCAN", "starting_structure": "a calculated one from the Open Quantum Materials Database"}, "values": {"mean_charges_e": {"Zn": 0.02, "Ga": -0.06}, "charges_of_unlike_sites_e": {"Zn1": 0.09, "Zn2": -0.01, "Zn3": -0.01}, "mean_basin_volumes_Å3": {"Zn": 15.0, "Ga": 17.4}}, "ground_state": {"method": "r²SCAN", "program": "our DFT code", "energy_above_hull_meV_per_atom": 53, "magnetic_order": "none"}, "run_times": {"this_property": ["Our DFT code, r²SCAN single point with Bader charges (8 atoms, 700 k-points): 16 s on 16 vCPUs (Intel Xeon)."]}}